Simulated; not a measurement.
{"formula": "TiNbZn6", "space_group": "P4/mmm", "property": "orbital make-up of the electronic states", "method": {"name": "r²SCAN, with Löwdin's projections of the states", "program": "our DFT code", "known_error": "In our tests on 61 crystals, our DFT code and VASP agreed within 0.05 eV on a centre and 1 point on a share nine times in ten, but another choice of orbitals often changes a share by 10 to 60% of itself, and typically moves a centre by 0.1 eV, or by 0.3 for an early metal's d and 0.7 for a metal's p."}, "notes": ["Our DFT code projects the states on free atoms' orbitals, made orthogonal by Löwdin's method, and our own script averages over energy, so counts and shares are approximate.", "A shell's centre is the mean energy of the middle 80% of its filled states, over all its element's atoms, and its marks are the means around their 10% and 90% points. Its count includes its share of the bonds, so a formally empty shell has one too.", "In our tests against measurement (in arXiv:1505.05245 and arXiv:2007.11150), r²SCAN put the d states of Zn and Cd 1.6 to 3.2 eV too high.", "Energies are from the Fermi level, and states are counted down to −17 eV. A shell may have gaps between its marks, so its centre is a mean and needn't be a level. Weight in a distant band can pull a mark far out, and the centre too.", "Densities of states are of both spins, and are converged to about 5%, except beside narrow peaks and in dips. Those at the Fermi level are averaged over about 0.1 eV, so beside a steep edge they take in its tail.", "The rest of the states lies in shells that aren't named, such as most elements' outer s, or in no orbital, as between the atoms. Most metals' empty p shells aren't projected on, so their neighbours' counts and shares take in part of that weight.", "The remaining notes are on the crystal's structure and ground state.", "r²SCAN can give a metal moments that are too large, or that the real one lacks, and can choose the wrong order."], "values": {"filled_shells": {"Ti 3d": {"electrons_per_atom": 3.4, "centre_eV": -1.22, "lower_mark_eV": -4.8, "upper_mark_eV": -0.2}, "Nb 4d": {"electrons_per_atom": 5.4, "centre_eV": -1.65, "lower_mark_eV": -5.6, "upper_mark_eV": -0.3}, "Zn 3d": {"electrons_per_atom": 10.0, "centre_eV": -7.18, "lower_mark_eV": -7.7, "upper_mark_eV": -6.7}}, "states_at_the_fermi_level_per_eV_per_atom": 0.4, "mean_states_per_eV_per_atom_in_ranges_from_the_fermi_level": {"−1.5 to 0 eV": 0.67, "−0.3 to 0 eV": 0.49, "0 to 0.3 eV": 0.39, "0 to 1.5 eV": 0.31}, "shares_at_the_fermi_level_percent": {"Ti 3d": 40, "Nb 4d": 32, "Zn 3d": 2, "the rest": 25}, "states_at_the_fermi_level_per_eV_per_atom_of_its_element": {"Ti 3d": 1.3, "Nb 4d": 1.04, "Zn 3d": 0.012}}, "structure": {"cell": {"a": 3.899, "c": 7.763}, "sites": [["Ti", "1a", 0, 0, 0], ["Nb", "1b", 0, 0, 0.5], ["Zn", "1c", 0.5, 0.5, 0], ["Zn", "1d", 0.5, 0.5, 0.5], ["Zn", "4i", 0, 0.5, 0.249]], "relaxed_in": "r²SCAN", "starting_structure": "a calculated one from the Alexandria database"}, "ground_state": {"method": "r²SCAN", "program": "our DFT code", "energy_above_hull_meV_per_atom": 3, "magnetic_order": "antiferromagnetic"}, "notes_on_the_results": {"notes": ["Within 1.5 eV of the Fermi level the density of states, per eV and atom and averaged over about 0.1 eV, is highest (0.98) at −0.85 eV. It stays above half of that from −1.48 to −0.18 eV. Within 1.5 eV of the Fermi level it is lowest (0.20) at +1.30 eV."]}, "run_times": {"this_property": ["Our DFT code, r²SCAN single point with density of states (16 atoms, 7×7×7 k-mesh, 13×13×13 k-mesh for the density of states, spin-polarised): 82 s on 16 vCPUs (AMD EPYC)."]}}